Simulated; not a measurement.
{"formula": "BaRe2O8", "space_group": "P-3m1", "property": "effective masses", "method": {"name": "r²SCAN+rVV10 without spin–orbit coupling or phonons, as the bare bands' conductivity masses, averaged over each edge's carriers at 300 K", "program": "The DFT code and BoltzTraP2 26.3.1", "known_error": "We have no test on bands as narrow as its holes', whose masses depend strongly on the functional, and whose real carriers often hop as small polarons, while in our tests the electrons' masses of 12 semiconductors were 8% off HSE06's."}, "notes": ["A carrier's mass is the harmonic mean over directions.", "The distance to the next band is the least at one k-point, among the states within 0.1 eV of the edge.", "Spin–orbit coupling on its heavy atoms can change the masses markedly.", "Values are capped at 50 mₑ. A heavier mass is only rough, and the interpolation's noise can make it far too light.", "The remaining notes are on the crystal's structure and ground state.", "The gap in r²SCAN+rVV10 is typically 20 to 30% too narrow, by our tests."], "caution": "The crystal's structure or ground state is in some doubt; see the notes after the results.", "values": {"electron_mass_mₑ": 1.7, "electron_masses_by_direction_mₑ": {"in the ab plane": 1.5, "along c": 2.2}, "electron_density_of_states_mass_mₑ": 2.6, "effective_density_of_conduction_states_at_300_K_per_cm3": 1e+20, "conduction_bottom_at": "A", "distance_to_the_next_conduction_band_eV": 0.0, "hole_mass_mₑ": 6.1, "hole_masses_by_direction_mₑ": {"in the ab plane": "over 50", "along c": 2.2}, "hole_density_of_states_mass_mₑ": 21, "effective_density_of_valence_states_at_300_K_per_cm3": 2.4e+21, "valence_top_at": "H", "distance_to_the_next_valence_band_eV": 0.0}, "structure": {"cell": {"a": 6.796, "c": 4.848}, "sites": [["Ba", "1a", 0, 0, 0], ["Re", "2d", "1/3", "2/3", 0.3945], ["O", "2d", "1/3", "2/3", 0.7479], ["O", "6i", 0.1934, 0.8066, 0.2842]], "relaxed_in": "r²SCAN+rVV10", "starting_structure": "a calculated one, made by putting other elements into a structure from the Materials Project or the Crystallography Open Database and relaxing it with the learned potential PET-OMat"}, "ground_state": {"method": "r²SCAN+rVV10", "program": "dft", "energy_above_hull_meV_per_atom": 54, "magnetic_order": "none"}, "notes_on_the_results": {"notes": ["Two bands meet at the conduction bottom, to within 5 meV.", "The valence band comes within 0.02 eV of its top at A too.", "Holes, whose edge lies at H: 51 mₑ in the ab plane and 2.20 along c, with a harmonic mean of 6.06. Their band comes within 0.02 eV of that edge at A, where the gap counts as direct. Their density-of-states mass, with all bands and valleys, is 21.1 mₑ. Two bands meet at the edge, to within 5 meV.", "The remaining notes are on the crystal's structure and ground state.", "The crystal's relaxation moved far from the starting structure.", "The crystal lies 54 meV per atom above another structure of this formula, one built by analogy with a form of PbRe₂O₈, in space group P31m."]}, "run_times": {"this_property": ["r²SCAN+rVV10 single point with band energies, 2 runs (11 atoms, 60 k-points): 4 s (bands at 1 k-point) and 7 s (bands at 37 k-points) on 4 vCPUs (AMD EPYC).", "r²SCAN+rVV10 single point with band energies, 4 runs (11 atoms, 60 k-points): from 6 s (bands at 192 k-points) to 9 s (bands at 320 k-points) on 16 vCPUs (AMD EPYC), summing to 32 s.", "BoltzTraP2, band interpolation and Boltzmann transport (11 atoms, 10 bands, 380 irreducible k-points): 7 s on 4 vCPUs (AMD EPYC).", "Together these used 9.7 vCPU-minutes."]}}